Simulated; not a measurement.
{"formula": "C6H10Br2Cl2CuN8", "space_group": "P2_1/c", "property": "electric field gradients and quadrupole couplings", "method": {"name": "r²SCAN+rVV10", "program": "dft", "known_error": "In our tests on 74 crystals, none a known magnet or with a U, 83 quadrupole couplings lay typically 10% from the measured ones, but small ones can be far off, and in four salts with nearly degenerate d orbitals Fe's Mössbauer splittings were mostly 1.6 to 3 times too large."}, "notes": ["The gradients are for atoms at rest. Vzz is the tensor's principal value of largest size. A coupling is the size of eQVzz/h, for the isotope's tabulated quadrupole moment Q (Stone, IAEA, INDC(NDS)-0833, 2021). A site's number counts its element's sites in the structure's order.", "The gradients are those of the magnetic state, whose order, uneven filling of the orbitals or slight distortion can give a site a gradient or an asymmetry that the structure's symmetry forbids. Where it makes a site's atoms differ, the largest is given. An NQR line leaves out the hyperfine field of that order, which would split it.", "Our tests had no ²H, and no ¹⁴N in a molecule. Where water or a CH₃, NH₃ or NH₄ group turns, a measured coupling is an average, and can be far smaller.", "The remaining notes are on the crystal's structure and ground state.", "Without a U, the gap in r²SCAN+rVV10 of a compound with moments on an open d shell can be several times too narrow.", "r²SCAN+rVV10 can choose the wrong magnetic order, or give one to a crystal that really has none."], "caution": "Some of these results are doubtful; see the notes after them.", "values": {"sites": {"Cu": {"Vzz_1e21_V_per_m2": -8.04, "asymmetry": 0.2, "Vzz_axis": "at 90° to its shortest bond (to N)", "isotope": "63Cu", "quadrupole_coupling_size_MHz": 42.7, "highest_NQR_line_MHz": 21.5}, "C1": {"Vzz_1e21_V_per_m2": -2.78, "asymmetry": 0.48}, "C2": {"Vzz_1e21_V_per_m2": 4.2, "asymmetry": 0.37}, "C3": {"Vzz_1e21_V_per_m2": 4.5, "asymmetry": 0.39}, "N1": {"Vzz_1e21_V_per_m2": 5.55, "asymmetry": 0.95, "isotope": "14N", "quadrupole_coupling_size_MHz": 2.74, "highest_NQR_line_MHz": 2.71}, "N2": {"Vzz_1e21_V_per_m2": -9.62, "asymmetry": 0.44, "isotope": "14N", "quadrupole_coupling_size_MHz": 4.76, "highest_NQR_line_MHz": 4.1}, "N3": {"Vzz_1e21_V_per_m2": -4.88, "asymmetry": 0.76, "isotope": "14N", "quadrupole_coupling_size_MHz": 2.41, "highest_NQR_line_MHz": 2.27}, "N4": {"Vzz_1e21_V_per_m2": -9.14, "asymmetry": 0.65, "isotope": "14N", "quadrupole_coupling_size_MHz": 4.52, "highest_NQR_line_MHz": 4.12}, "H1": {"Vzz_1e21_V_per_m2": 2.74, "asymmetry": 0.07, "isotope": "2H", "quadrupole_coupling_size_MHz": 0.189, "highest_NQR_line_MHz": 0.145}, "H2": {"Vzz_1e21_V_per_m2": 2.59, "asymmetry": 0.09, "isotope": "2H", "quadrupole_coupling_size_MHz": 0.179, "highest_NQR_line_MHz": 0.138}, "H3": {"Vzz_1e21_V_per_m2": 2.73, "asymmetry": 0.06, "isotope": "2H", "quadrupole_coupling_size_MHz": 0.189, "highest_NQR_line_MHz": 0.144}, "H4": {"Vzz_1e21_V_per_m2": 2.62, "asymmetry": 0.07, "isotope": "2H", "quadrupole_coupling_size_MHz": 0.181, "highest_NQR_line_MHz": 0.139}, "H5": {"Vzz_1e21_V_per_m2": 2.68, "asymmetry": 0.06, "isotope": "2H", "quadrupole_coupling_size_MHz": 0.185, "highest_NQR_line_MHz": 0.142}, "Br": {"Vzz_1e21_V_per_m2": 26.7, "asymmetry": 0.02, "isotope": "79Br", "quadrupole_coupling_size_MHz": 199, "highest_NQR_line_MHz": 99.6}, "Cl": {"Vzz_1e21_V_per_m2": 36.1, "asymmetry": 0.02, "isotope": "35Cl", "quadrupole_coupling_size_MHz": 71.2, "highest_NQR_line_MHz": 35.6}}}, "structure": {"cell": {"a": 13.02, "b": 6.895, "c": 7.462, "beta": 92.05}, "sites": [["Cu", "2a", 0, 0, 0], ["C", "4e", 0.1481, 0.1738, 0.5217], ["C", "4e", 0.3086, 0.5313, 0.0265], ["C", "4e", 0.3676, 0.5767, 0.86], ["N", "4e", 0.1299, 0.1411, 0.9882], ["N", "4e", 0.2198, 0.0589, 0.9433], ["N", "4e", 0.2478, 0.1441, 0.4982], ["N", "4e", 0.2912, 0.1875, 0.9488], ["H", "4e", 0.0942, 0.065, 0.5629], ["H", "4e", 0.2547, 0.6468, 0.0567], ["H", "4e", 0.3167, 0.6261, 0.7505], ["H", "4e", 0.361, 0.5066, 0.1418], ["H", "4e", 0.4127, 0.047, 0.318], ["Br", "4e", 0.078, 0.7077, 0.7383], ["Cl", "4e", 0.4565, 0.7324, 0.4149]], "relaxed_in": "r²SCAN+rVV10", "starting_structure": "a measured one from the Crystallography Open Database"}, "ground_state": {"method": "r²SCAN+rVV10", "program": "dft", "energy_above_hull_meV_per_atom": 336, "magnetic_order": "ferromagnetic", "kind_of_order_is_decided_in_this_method": false}, "notes_on_the_results": {"notes": ["By Löwdin's projections, Cu's d orbitals hold 9.41 electrons, and dxy + dx²−y² − (dxz + dyz)/2 − dz² is −0.48, with z along the axis of Vzz. These counts move charge from anions to cations, so they compare only between sites with like neighbours, and to about 0.03 electron. A positive imbalance makes Vzz more positive, but uneven p orbitals, which aren't counted, often outweigh it.", "Where the asymmetry is near 1, Vzz's sign and axis say little.", "The remaining notes are on the crystal's structure and ground state.", "The magnetic order is undecided, since the lowest states are too close to rank with confidence."]}, "run_times": {"this_property": ["r²SCAN+rVV10 single point with electric field gradients (58 atoms, 60 k-points, spin-polarised): 82 s on 16 vCPUs (Intel Xeon).", "r²SCAN+rVV10 single point (58 atoms, 60 k-points, spin-polarised): 57 s on 16 vCPUs (AMD EPYC).", "Together these used 37 vCPU-minutes."]}}